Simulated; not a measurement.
{"formula": "K3AsF6", "space_group": "P2_1/c", "property": "refractive index and optical absorption", "method": {"name": "r²SCAN by independent particles, moved to HSE06's gap, without excitons, local fields, phonons or spin–orbit coupling", "program": "dft", "known_error": "In our tests on 54 crystals with direct gaps over 1.2 eV, it missed the refractive index measured below the gap by 3% on average, while Abbe numbers were about a quarter too high, and absorption near the edge was often only half the measured."}, "notes": ["The onsets rest on HSE06's gap, which is too narrow in such halides, and leave out excitons, which lower a real edge and so take back part of that error. In our tests on five, that gap lay from 1.5 eV under the measured edge of absorption to 0.3 above it.", "Coordinates of k are in the reciprocal axes of the conventional cell.", "The remaining notes are on the crystal's structure and ground state.", "The gap of a halide in r²SCAN is typically 25 to 35% too narrow, by our tests."], "caution": "The crystal's structure or ground state is in some doubt; see the notes after the results.", "structure": {"cell": {"a": 6.163, "b": 6.452, "c": 10.692, "beta": 124.78}, "sites": [["K", "2a", 0, 0, 0], ["K", "4e", 0.2284, 0.0571, 0.747], ["As", "2d", 0.5, 0, 0.5], ["F", "4e", 0.1829, 0.176, 0.4524], ["F", "4e", 0.2655, 0.7375, 0.4333], ["F", "4e", 0.3887, 0.0497, 0.2808]], "relaxed_in": "r²SCAN", "starting_structure": "a calculated one from the Open Quantum Materials Database"}, "values": {"refractive_index_at_long_wavelengths": 1.53, "electronic_permittivity": 2.33, "refractive_index_at_589_nm": 1.55, "birefringence_at_long_wavelengths": 0.005, "birefringence_at_589_nm": 0.006, "abbe_number": 39, "onset_of_direct_absorption_at_1_per_μm_eV": 6.05, "onset_above_band_gap_eV": 0.0, "onset_of_direct_absorption_at_10_per_μm_eV": 6.12, "direct_absorption_at_589_nm_per_μm": 0, "efficiency_of_an_ideal_solar_cell_0.5_μm_thick_by_direct_absorption_percent": 0.0}, "ground_state": {"method": "r²SCAN", "program": "dft", "energy_above_hull_meV_per_atom": 71, "magnetic_order": "none"}, "notes_on_the_results": {"notes": ["Every transition is moved up by 0.97 eV, which makes the least direct gap 6.05 eV, as in HSE06. That is also its band gap.", "The transition across r²SCAN's least direct gap, at the zone-boundary point k = (0, 0.5, 0.5), is allowed: its Kane energy 2|p|²/m is 1.59 eV, as a mean over polarisations. Several states lie at each end, and the Kane energy is summed over those at one end.", "The polarisations' onsets lie close together: their spread, from where one reaches 1 per μm to where all do, is 0.06 eV.", "Up to 13 eV, the mean ε₂, smoothed by 0.1 eV, has peaks of 5.2 at 6.7 eV and 5.4 at 10.3 eV.", "The remaining notes are on the crystal's structure and ground state.", "Learned potentials relaxed some other structures of this formula and put them higher, and DFT didn't calculate them, so one may still be lower."]}, "run_times": {"this_property": ["HSE06 single point with band energies (20 atoms, 18 k-points, bands at 8 k-points): 26 s on 16 vCPUs (Intel Xeon).", "r²SCAN single point with independent-particle optics (20 atoms, 60 k-points, 154 bands, k·p interpolation between the k-points): 2.1 min on 4 vCPUs (Intel Xeon).", "r²SCAN single point with independent-particle optics (20 atoms, 60 k-points, 1 k-point for the optics, 43 empty bands): 57 s on 4 vCPUs (Intel Xeon).", "Together these used 19 vCPU-minutes."]}}